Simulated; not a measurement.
{"formula": "SnV3Br8", "space_group": "R-3m", "property": "orbital make-up of the electronic states", "method": {"name": "r²SCAN+U+rVV10 (U = 1 eV on V), with Löwdin's projections of the states", "program": "our DFT code", "known_error": "In our tests on eleven compounds of Cr to Ni, VASP's U, which acts on other orbitals than our DFT code's, gave the d states 1 to 9 points more of the valence edge, in one made the lowest empty state another band's, and moved the d states' centre up by up to 0.4 eV and the anion's p down by up to 0.6 in the five where those were compared, while another choice of orbitals often changes a share by 10 to 60% of itself."}, "notes": ["Our DFT code projects the states on free atoms' orbitals, made orthogonal by Löwdin's method, and our own script averages over energy, so counts and shares are approximate.", "A shell's centre is the mean energy of the middle 80% of its filled states, over all its element's atoms, and its marks are the means around their 10% and 90% points. Its count includes its share of the bonds, so a formally empty shell has one too.", "Energies are from the valence-band top, and states are counted down to −17 eV. A shell may have gaps between its marks, so its centre is a mean and needn't be a level. Weight in a distant band can pull a mark far out, and the centre too.", "The U lowers the filled states of the shell that it acts on and raises the empty ones, so these figures depend on its size.", "The shares of the highest filled and the lowest empty state are means over any states that are degenerate with them. Those within 0.3 eV can differ, since a flatter band nearby can outweigh that state.", "The rest of the states lies in shells that aren't named, such as most elements' outer s, or in no orbital, as between the atoms. Most metals' empty p shells aren't projected on, so their neighbours' counts and shares take in part of that weight.", "These states are calculated without spin–orbit coupling, which would split Br 4p and Sn 5p.", "The remaining notes are on the crystal's structure and ground state.", "In our tests on five chlorides and bromides, the gap in r²SCAN with a U was up to 1.5 eV too narrow.", "r²SCAN+U+rVV10 can choose the wrong magnetic order, or give one to a crystal that really has none."], "caution": "The crystal's structure or ground state is in some doubt; see the notes after the results.", "values": {"filled_shells": {"Sn 5s": {"electrons_per_atom": 2.0, "centre_eV": -5.4, "lower_mark_eV": -8.2, "upper_mark_eV": -0.4}, "Sn 5p": {"electrons_per_atom": 1.5, "centre_eV": null, "lower_mark_eV": null, "upper_mark_eV": -3.0}, "V 3d": {"electrons_per_atom": 3.6, "centre_eV": -1.27, "lower_mark_eV": -3.9, "upper_mark_eV": -0.5}, "Br 4p": {"electrons_per_atom": 5.4, "centre_eV": -3.5, "lower_mark_eV": -4.9, "upper_mark_eV": -2.2}}, "shares_within_0.3_eV_of_the_valence_band_top_percent": {"Br 4p": 45, "V 3d": 39, "Sn 5s": 15, "the rest": 1}, "shares_within_0.3_eV_of_the_conduction_band_bottom_percent": {"V 3d": 74, "Br 4p": 14, "Sn 5p": 7, "the rest": 6}, "shares_of_the_highest_filled_state_percent": {"V 3d": 54, "Br 4p": 36, "Sn 5s": 9, "the rest": 1}, "shares_of_the_lowest_empty_state_percent": {"V 3d": 79, "Br 4p": 11, "Sn 5p": 3, "the rest": 7}}, "structure": {"cell": {"a": 7.895, "c": 18.718}, "sites": [["Sn", "3a", 0, 0, 0], ["V", "9e", 0.5, 0, 0], ["Br", "6c", 0, 0, 0.2559], ["Br", "18h", 0.1522, 0.8478, 0.5847]], "relaxed_in": "r²SCAN+U+rVV10 (U = 1 eV on V)", "starting_structure": "a calculated one from the Alexandria database"}, "ground_state": {"method": "r²SCAN+U+rVV10", "program": "our DFT code", "energy_above_hull_meV_per_atom": 47, "magnetic_order": "antiferromagnetic", "kind_of_order_is_decided_in_this_method": false}, "notes_on_the_results": {"notes": ["Part of Sn 5p lies far down, among the s bands, which pull its lower mark down to −15.6 eV, and can pull its centre too, which comes out at −5.54 eV, so neither is given as a value.", "The remaining notes are on the crystal's structure and ground state.", "The crystal's relaxation began in space group C2/m with 12 atoms in the primitive cell, and ended within 0.03 Å of the higher symmetry of space group R-3m.", "The magnetic order is undecided, since the lowest states are too close to rank with confidence.", "The gap depends on the order: in r²SCAN+U+rVV10 and on the same k-points, another state, with a net moment of 9.0 μB per formula unit, has a gap that is 0.37 eV narrower."]}, "run_times": {"this_property": ["Our DFT code, r²SCAN+U+rVV10 single point with density of states (24 atoms, 4×4×4 k-mesh, 9×9×9 k-mesh for the density of states, spin-polarised): 3.4 min on 16 vCPUs (Intel Xeon)."]}}